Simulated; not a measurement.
{"defect": "interstitial B", "place": "0.6 Å into the amorphous SiO₂ from interface 2, amorphous InGaZnO₄ over amorphous SiO₂", "stack": "amorphous SiO₂ on amorphous InGaZnO₄", "series": ["an interstitial at one place by the interface (at atom O222) in a stack of amorphous SiO₂ on amorphous InGaZnO₄, by its element"], "model": "The clean cell has 245 atoms and is 11.0 × 11.0 Å in the plane. It repeats 14 Å of amorphous InGaZnO₄ and 12 Å of amorphous SiO₂, with no vacuum. The periodic stack has 14 Å of amorphous InGaZnO₄ and 12 Å of amorphous SiO₂, with two abrupt interfaces and no hydrogen. Both glasses were melted and quenched together, with walls to keep their cations from mixing, on the learned potential NEP89, and then annealed on the learned potential PET-MAD, while a restraint kept the layers from polarising along the normal. This one was chosen from 8 that r²SCAN relaxed, by their energies, gaps, built-in fields and odd coordinations. r²SCAN aged it by keeping whichever of 644 local disturbances lowered it, and relaxed its atoms and its period at a fixed area. The disorder of so small a cell leaves a built-in field of about 0.6 V/nm in the amorphous SiO₂, in r²SCAN. It is one model of many possible local structures.", "method": "Plane-wave PAW DFT in our DFT code, with waves that fade out about a cutoff of 510 eV and end at 561, the one k-point (¼, ¼, ¼) and 0.01 eV of Gaussian smearing. The meta-GGA r²SCAN and the screened hybrid HSE06 each relaxed all the atoms, at a fixed lattice. The learned potential PET-MAD, which knows no charge, relaxed 76 starts near this site and proposed 24 forms. Rough neutral single points, and then the relaxed states' orbitals, suggested which charges could be stable with the Fermi level between about -1.1 and 4.2 eV on HSE06's scale below. No charge past ±4 was tried, nor past ±2 in a cell that differs from the clean one only by an O atom or an added H. r²SCAN relaxed the likeliest forms, and some that were built by rule, with the charge +3, +2, +1 or 0. In each charge that it held, it also relaxed any new form among the lowest two that another learned potential found from those forms and 32 or more distortions. That search had two rounds, whose starts and forms are counted together, repeats included. The second had more and other distortions, and handed up to twice as many forms to r²SCAN. In the end, in the model of the images, one Gaussian and its dipole were replaced, unless that gave a lower energy, by three Gaussian charges of either sign, at the defect's centre and 4 Å above and below it, which add up to its own and are fitted to the far atoms' potential. The forms were then ranked again. HSE06 relaxed the lowest of them and further starts, with the charge +3, +2 or +1. Each charge's lowest state was then solved again, in every functional, with a free spin and a search for lower electronic states. A charge counts only if it stays at the defect. Its periodic images are removed by this study's own solution of Komsa and Pasquarello's model, with a Gaussian charge and a fitted dipole between layers of calculated permittivity, lined up at the far atoms. As a check, HSE06 relaxed each state again in a cell of twice the area, without that search. A layer's band edges are calculated apart, in the same functional on a k-mesh, and lined up by the potential at its inner atoms. They are the bulk material's, and lack a thin layer's confinement, though a monolayer's are those of the lone sheet. A crystal's have r²SCAN's shift from spin–orbit coupling, which nothing else has, and a glass's lie in the tails of its bands. No energy has vibrations or temperature.", "known_errors": "Against 10 measured levels of dangling bonds at Si and SiC under SiO₂, HSE06 was 0.58 eV off on average (28% of the gap). That failed our check, as it did no better between like cases than predicting no change. On Si its +1/0 levels were on average 0.31 eV too low (28%), and its 0/−1 levels 0.13 eV too high (12%). On SiC those of a C adatom over a second-layer C, which may not be the measured centre, were 2.01 eV too high (62%). Against 46 measured levels of main-group defects in bulk crystals, placed in the middle of such stacks' channels, HSE06 gave a value for 43, and was 0.13 eV off on average (7% of the gap). That missed our marks, but beat predicting no change between like cases. Against 24 measured levels of transition metals placed likewise, HSE06 was 0.18 eV off on average (13% of the gap). That passed our check. Against 9 measured levels in insulators, which are less surely assigned, HSE06 gave a value for 7, and was 0.54 eV off on average (8% of the insulator's calculated gap), mostly too low. That missed our marks, but beat predicting no change between like cases. Against 36 measured valence offsets at insulators, HSE06 was 0.73 eV off on average (36% of their size), mostly too low. That missed our marks, but beat predicting no change between like cases. HSE06's isotropic hyperfine couplings were a median of 22% from 9 measured ones. That missed our marks, but beat predicting no change between like cases. This stack's HSE06 barrier for holes from amorphous InGaZnO₄ into amorphous SiO₂, as a mean over its interfaces, is 0.81 eV (51%) under one laboratory's measurement. A 4×4 k-mesh moved r²SCAN's formation energies of seven defects by up to 0.03 eV (about 1%) in a stack on Si that is 12 Å wide, and a Si vacancy's by 0.18 eV (about 5%) in one of 11 Å. The search for forms had one round unless the method says two, and it can miss a lower one, above all in a glass. After one round, a harder search put some charge over 0.1 eV lower in r²SCAN in 18 of 70 random defects, by 0.55 eV on average (19% of those formation energies) and up to 1.3. After two, a third round did so in 8 of 50 others, by 0.47 eV on average (23% of those formation energies) and up to 1.0. A state with fewer than two unpaired electrons had our DFT code's light search for lower electronic states, and its standard one lowered none of 180 such states. In 139 defects, VASP's r²SCAN levels on the same structures differed by 0.02 eV on average (0.8% of the first layer's HSE06 gap).", "notes": ["In HSE06 these atoms have left their sites in the clean stack, by up to 3.4 Å: in charge +3, O222. The energies and levels of such a charge include that rearrangement.", "In charge +3 the atoms ended in different forms in HSE06 and r²SCAN, so part of their difference is one of structure.", "In HSE06's charge +3 the stack has rebonded well beyond the defect, and an atom over 5 Å away has moved by over 1 Å. Its energy and levels include that rearrangement.", "In HSE06's charge +3 the added atom has pushed one of the stack's own over 2 Å away. The place given is the added atom's, and the trap may lie several Å from it.", "A cell of twice the area moves HSE06's energy of charge +2 by +0.17 eV, so the values aren't converged to better than that.", "In HSE06's charge +3 and +1 the atoms that have moved or rebonded reach nearly or right across the cell, so that form may need its own periodic images. ", "The defect may have further levels in its own layer's wider gap, since a charge whose orbital lies in the bands of amorphous InGaZnO₄ can't be kept on it here.", "At a level outside the gap of amorphous InGaZnO₄, one of the two charges would in time give its carrier to those bands. It stays at the defect here, since this thin cell's gap is wider or its own atoms hold it."], "conventions": "Edges, levels and orbitals count from each functional's own valence edge of amorphous InGaZnO₄, where that layer comes nearest to the defect. A formation energy has the Fermi level there, and exchanges atoms with α-rhombohedral B. A solid element has its r²SCAN structure, a dense k-mesh, and no spin unless it's Cr, Mn, Fe, Co or Ni. Atoms keep their numbers in the clean stack. The near atoms' places count from the defect's centre, with z across the layers. Each is at its periodic image nearest that, so a bond may cross the cell's edge. An IAO charge is an atom's charge in our DFT code's intrinsic atomic orbitals. A distortion includes any shift of whole layers against each other, which so small a cell can exaggerate.", "band_edges_eV": {"HSE06": {"amorphous InGaZnO₄": {"valence": 0.0, "conduction": 2.62}, "amorphous SiO₂": {"valence": -1.12, "conduction": 6.36}}, "HISS": {"amorphous InGaZnO₄": {"valence": 0.0, "conduction": 3.55}, "amorphous SiO₂": {"valence": -1.28, "conduction": 7.27}}, "TASK": {"amorphous InGaZnO₄": {"valence": 0.0, "conduction": 2.47}, "amorphous SiO₂": {"valence": -1.33, "conduction": 7.16}}, "r²SCAN": {"amorphous InGaZnO₄": {"valence": 0.0, "conduction": 1.51}, "amorphous SiO₂": {"valence": -1.12, "conduction": 5.24}}}, "lowest held charges as the Fermi level rises through the gap of amorphous InGaZnO₄": {"HSE06": ["+3"], "HISS": ["+3"], "TASK": ["+3", "+1"], "r²SCAN": ["+3"]}, "charge_transition_levels": [{"charges": "+3/+2", "eV": {"HSE06": 4.52, "HISS": 5.09, "TASK": 3.71, "r²SCAN": 3.29}, "against amorphous InGaZnO₄": {"over the conduction edge": ["HSE06", "HISS", "TASK", "r²SCAN"]}, "in_HSE06": {"both_charges_can_be_the_lowest": false, "mass_weighted_distortion_angstrom_root_u": 30.3, "note": "The two charges differ in their bonds, so the distortion and any relaxation energy include that rebonding, which may have a barrier.", "from the edges of amorphous InGaZnO₄, eV": {"over_valence": 4.52, "under_conduction": -1.89}, "from the edges of amorphous SiO₂, eV": {"over_valence": 5.64, "under_conduction": 1.84}}}, {"charges": "+3/+1", "eV": {"HSE06": 3.02, "HISS": 3.67, "TASK": 2.4, "r²SCAN": 2.06}, "against amorphous InGaZnO₄": {"over the conduction edge": ["HSE06", "HISS", "r²SCAN"], "in the gap": ["TASK"]}, "in_HSE06": {"both_charges_can_be_the_lowest": true, "mass_weighted_distortion_angstrom_root_u": 33.6, "note": "The two charges differ in their bonds, so the distortion and any relaxation energy include that rebonding, which may have a barrier.", "from the edges of amorphous InGaZnO₄, eV": {"over_valence": 3.02, "under_conduction": -0.39}, "from the edges of amorphous SiO₂, eV": {"over_valence": 4.13, "under_conduction": 3.34}}}, {"charges": "+2/+1", "eV": {"HSE06": 1.51, "HISS": 2.25, "TASK": 1.1, "r²SCAN": 0.82}, "against amorphous InGaZnO₄": {"in the gap": ["HSE06", "HISS", "TASK", "r²SCAN"]}, "in_HSE06": {"both_charges_can_be_the_lowest": false, "mass_weighted_distortion_angstrom_root_u": 19.5, "note": "The two charges differ in their bonds, so the distortion and any relaxation energy include that rebonding, which may have a barrier.", "from the edges of amorphous InGaZnO₄, eV": {"over_valence": 1.51, "under_conduction": 1.11}, "from the edges of amorphous SiO₂, eV": {"over_valence": 2.63, "under_conduction": 4.84}}}], "U = E(q+1) + E(q−1) − 2E(q), in eV, by q": {"+2": {"HSE06": -3.0, "HISS": -2.83, "TASK": -2.61, "r²SCAN": -2.47}}, "charge_states": [{"charge": "+3", "formation_energy_eV": {"HSE06": -8.9, "HISS": -10.77, "r²SCAN": -6.01}, "in_HSE06": {"net_spin_moment_mu_B": 0, "atoms": [{"atom": "B246", "bonds_angstrom": {"O217": 1.336, "O90": 1.361, "O222": 1.372}, "bond_angles_degrees": [117.6, 119.6, 122.7], "iao_charge": 0.68}, {"atom": "Ga17", "bonds_angstrom": {"O108": 1.813, "O189": 1.828, "O140": 1.854, "O114": 1.86}, "bond_angles_degrees": [95.1, 100.0, 109.6, 113.7, 114.1, 120.8], "iao_charge": 1.07, "iao_charge_in_the_clean_stack": 1.08}, {"atom": "O181", "bonds_angstrom": {"Zn55": 1.933, "Ga2": 1.943, "Zn57": 1.981, "Zn59": 2.033}, "bond_angles_degrees": [90.1, 99.7, 108.2, 112.5, 116.9, 123.8], "iao_charge": -1.19, "iao_charge_in_the_clean_stack": -1.08}, {"atom": "In27", "bonds_angstrom": {"O231": 2.069, "O89": 2.149, "O192": 2.157, "O221": 2.186, "O121": 2.232, "O232": 2.246}, "iao_charge": 1.18, "iao_charge_in_the_clean_stack": 1.17}, {"atom": "O225", "bonds_angstrom": {"Zn47": 1.965, "Zn45": 1.989, "In35": 2.122, "Zn51": 2.172}, "bond_angles_degrees": [81.2, 82.7, 89.4, 98.1, 127.7, 131.7], "iao_charge": -1.25, "iao_charge_in_the_clean_stack": -1.12}, {"atom": "In29", "bonds_angstrom": {"O218": 2.031, "O213": 2.093, "O122": 2.162, "O115": 2.172, "O119": 2.196}, "iao_charge": 1.31, "iao_charge_in_the_clean_stack": 1.27}, {"atom": "O222", "bonds_angstrom": {"B246": 1.372, "Si160": 1.697, "In39": 2.38}, "bond_angles_degrees": [108.9, 121.5, 129.4], "iao_charge": -0.67, "iao_charge_in_the_clean_stack": -0.99}, {"atom": "In34", "bonds_angstrom": {"O210": 1.977, "O92": 2.07, "O199": 2.111, "O185": 2.127}, "bond_angles_degrees": [86.1, 86.6, 95.1, 106.9, 129.8, 160.9], "iao_charge": 1.34, "iao_charge_in_the_clean_stack": 1.3}], "new_bonds_angstrom": {"In23–O204": 2.32, "In39–O222": 2.38, "Zn45–O140": 2.15, "Zn51–O225": 2.17, "Zn55–O189": 2.07, "Zn59–O181": 2.03, "O90–B246": 1.36, "Si152–O213": 1.71, "Si160–O222": 1.7, "O217–B246": 1.34, "O222–B246": 1.37}, "broken_bonds_angstrom": {"Ga17–O181": 3.14, "In27–O225": 3.51, "In29–O222": 5.69, "In34–O103": 3.33, "In34–O180": 3.52, "In39–O90": 3.12, "Zn51–O201": 3.16, "Zn55–O95": 2.69, "Zn59–O90": 3.58, "Zn59–O222": 4.22, "Si152–O222": 3.88, "Si160–O217": 3.13}, "largest_move_of_a_host_atom_angstrom": {"within 5 Å": 3.38, "beyond": 1.01}, "included_correction_for_periodic_images_eV": 0.75, "near_atoms_angstrom": {"O99": [-0.68, -1.09, -0.73], "O217": [1.47, 0.15, -0.47], "Si152": [0.86, -1.34, -0.47], "Si154": [-1.61, 0.22, -1.11], "O71": [-1.17, 1.65, -0.5], "O213": [1.28, -2.15, 0.97], "B246": [2.65, 0.63, -0.08], "Zn42": [-0.64, 2.52, 1.18], "O95": [0.0, 1.42, 2.68], "O138": [-3.06, 0.03, -0.36], "O93": [-1.82, 0.16, -2.69], "O118": [1.76, -2.43, -1.28], "Zn43": [-3.08, -1.05, 1.28], "O222": [2.96, 1.92, -0.41], "O90": [3.51, -0.08, 0.71], "O211": [-2.11, -2.63, 1.27], "In29": [0.88, -2.11, 3.03], "O126": [1.63, 2.01, -2.83], "Zn59": [1.72, 1.17, 3.55], "Si160": [2.43, 2.85, -1.74], "O218": [-0.64, -1.1, 3.93], "O119": [2.08, -0.66, 4.15], "O115": [-0.26, -3.85, 3.65], "In39": [4.26, 2.88, 1.33], "O199": [-4.03, 3.6, -1.21], "O122": [2.48, -3.35, 3.77], "Zn55": [-0.37, 2.9, 4.89], "O181": [1.49, 2.45, 5.11], "O185": [-4.28, -4.1, 0.72], "Zn57": [2.58, 3.81, 4.17], "In35": [3.97, -1.89, 4.52], "O232": [-3.42, -2.25, 5.05], "O92": [-5.15, 4.22, 1.34], "Zn51": [4.05, -4.64, 3.81], "In34": [-5.03, 5.28, -0.44], "O192": [-1.68, -1.23, 7.02], "O210": [5.45, -4.6, -1.98], "Ga2": [2.29, 1.92, 6.81], "Zn47": [-4.54, -3.72, 4.58], "O89": [-4.59, 0.09, 6.18], "O189": [-0.69, 3.93, 6.67], "O225": [4.76, -3.57, 5.56], "In27": [-3.79, -1.64, 7.18], "O140": [1.78, -5.06, 6.36], "Ga17": [0.88, 4.62, 7.3], "O108": [2.06, 3.37, 7.87], "Zn45": [3.9, -4.93, 6.72], "O231": [-3.66, -3.63, 7.74], "O221": [-3.33, -0.77, 9.13], "O121": [5.3, -1.22, 8.25], "O114": [0.69, -5.38, 8.86]}}, "higher_forms_without_the_electronic_search": {"HSE06": [{"eV_higher": 0.17, "net_spin_moment_mu_B": 0, "new_bonds_angstrom": {"In39–O88": 2.18, "In40–O224": 2.47, "Zn43–O185": 2.08, "Zn55–O189": 2.2, "Zn59–O181": 2.15, "O90–Si152": 1.62, "O99–B246": 1.33, "O211–B246": 1.36, "O222–B246": 1.41}, "broken_bonds_angstrom": {"Ga7–O68": 2.95, "Ga17–O181": 2.92, "In34–O185": 3.96, "In35–O119": 2.71, "In39–O90": 3.71, "In40–O88": 2.98, "Zn43–O211": 2.87, "Zn59–O90": 3.5, "Zn59–O222": 3.59, "Zn60–O62": 2.9, "O99–Si152": 3.03}}], "r²SCAN": [{"eV_higher": 0.04, "net_spin_moment_mu_B": 0, "new_bonds_angstrom": {"In39–O222": 2.43, "Zn51–O225": 2.18, "Zn55–O189": 2.08, "Zn59–O181": 2.04, "O90–B246": 1.36, "Si152–O213": 1.71, "Si160–O222": 1.7, "O217–B246": 1.34, "O222–B246": 1.37}, "broken_bonds_angstrom": {"Ga17–O181": 3.09, "In27–O225": 3.45, "In29–O222": 5.66, "In34–O103": 2.77, "In39–O90": 3.13, "Zn51–O201": 3.15, "Zn55–O95": 2.57, "Zn59–O90": 3.64, "Zn59–O222": 4.23, "Si152–O222": 3.83, "Si160–O217": 3.16}}, {"eV_higher": 0.56, "net_spin_moment_mu_B": 0, "new_bonds_angstrom": {"In23–O204": 2.3, "Zn51–O225": 2.19, "Zn55–O189": 2.15, "Zn59–O181": 2.26, "O90–Si152": 1.63, "O99–B246": 1.35, "O211–B246": 1.43, "O213–B246": 1.41}, "broken_bonds_angstrom": {"Ga17–O181": 3.07, "In27–O225": 3.46, "In34–O103": 3.04, "In39–O90": 3.25, "Zn51–O201": 2.99, "Zn59–O90": 3.46, "O99–Si152": 2.97}}, {"eV_higher": 0.64, "net_spin_moment_mu_B": 0, "new_bonds_angstrom": {"In21–O92": 2.41, "In23–O204": 2.24, "Zn51–O225": 2.22, "Zn55–O189": 2.1, "Zn59–O181": 2.06, "O71–B246": 1.41, "O90–Si152": 1.62, "O99–B246": 1.37, "O222–B246": 1.36}, "broken_bonds_angstrom": {"Ga17–O181": 3.01, "In21–O71": 3.54, "In27–O225": 3.32, "In29–O222": 2.65, "In39–O90": 3.59, "Zn51–O201": 2.94, "Zn59–O90": 3.75, "Zn59–O222": 3.32, "O99–Si152": 3.24}}, {"eV_higher": 1.24, "net_spin_moment_mu_B": 0, "new_bonds_angstrom": {"Zn43–O185": 2.27, "Zn55–O189": 2.14, "Zn59–O181": 2.08, "O90–Si152": 1.64, "O99–B246": 1.42, "O211–B246": 1.49, "O213–B246": 1.54, "O222–B246": 1.61}, "broken_bonds_angstrom": {"Ga17–O181": 2.92, "In29–O213": 2.6, "In34–O185": 3.57, "In39–O90": 3.5, "Zn59–O90": 3.49, "Zn59–O222": 3.4, "O99–Si152": 2.82}}, {"eV_higher": 1.86, "net_spin_moment_mu_B": 0, "new_bonds_angstrom": {"Zn43–O185": 2.11, "Zn55–O189": 2.12, "Zn59–O181": 2.06, "O90–Si152": 1.78, "O211–B246": 1.35, "O213–B246": 1.39, "O222–B246": 1.41}, "broken_bonds_angstrom": {"Ga17–O181": 2.91, "In29–O213": 2.79, "In34–O185": 3.74, "In39–O90": 3.78, "Zn43–O211": 2.66, "Zn59–O90": 3.63, "Zn59–O222": 3.64}}]}}, {"charge": "+2", "formation_energy_eV": {"HSE06": -4.38, "HISS": -5.68, "r²SCAN": -2.72}, "in_HSE06": {"net_spin_moment_mu_B": 1, "atoms": [{"atom": "B246", "bonds_angstrom": {"O99": 1.321, "O222": 1.361}, "bond_angles_degrees": [122.1], "iao_charge": 0.38}, {"atom": "Ga17", "bonds_angstrom": {"O108": 1.812, "O189": 1.82, "O140": 1.83, "O114": 1.865}, "bond_angles_degrees": [96.2, 99.2, 111.7, 113.9, 115.0, 118.1], "iao_charge": 1.07, "iao_charge_in_the_clean_stack": 1.08}, {"atom": "O181", "bonds_angstrom": {"Zn57": 1.92, "Zn55": 1.955, "Ga2": 1.963, "Zn59": 2.082}, "bond_angles_degrees": [90.3, 96.5, 110.3, 114.0, 114.2, 125.7], "iao_charge": -1.18, "iao_charge_in_the_clean_stack": -1.08}, {"atom": "In39", "bonds_angstrom": {"O117": 2.017, "O92": 2.03, "O180": 2.06, "O228": 2.087}, "bond_angles_degrees": [82.9, 99.7, 111.1, 113.1, 122.3, 125.2], "iao_charge": 1.29, "iao_charge_in_the_clean_stack": 1.26}, {"atom": "O90", "bonds_angstrom": {"Si152": 1.621, "Si155": 1.637}, "bond_angles_degrees": [122.9], "iao_charge": -0.92, "iao_charge_in_the_clean_stack": -0.99}, {"atom": "Zn59", "bonds_angstrom": {"O119": 1.927, "O95": 1.951, "O117": 2.018, "O181": 2.082}, "bond_angles_degrees": [84.0, 96.2, 108.6, 111.5, 119.4, 127.7], "iao_charge": 1.5, "iao_charge_in_the_clean_stack": 1.54}, {"atom": "O222", "bonds_angstrom": {"B246": 1.361, "Si152": 1.702, "In29": 2.359}, "bond_angles_degrees": [108.7, 117.6, 123.5], "iao_charge": -0.64, "iao_charge_in_the_clean_stack": -0.99}, {"atom": "O99", "bonds_angstrom": {"B246": 1.321, "Si154": 1.649}, "bond_angles_degrees": [118.9], "iao_charge": -0.62, "iao_charge_in_the_clean_stack": -0.9}], "new_bonds_angstrom": {"Zn55–O189": 2.17, "Zn59–O181": 2.08, "O90–Si152": 1.62, "O99–B246": 1.32, "O222–B246": 1.36}, "broken_bonds_angstrom": {"Ga17–O181": 2.99, "In39–O90": 3.51, "Zn59–O90": 3.75, "Zn59–O222": 3.23, "O99–Si152": 2.88}, "largest_move_of_a_host_atom_angstrom": {"within 5 Å": 1.16, "beyond": 0.6}, "hirshfeld_spins": {"B246": 0.53, "O99": 0.09}, "hyperfine_couplings_MHz": [{"atom": "B246", "isotope": "B-11", "isotropic": 513.2, "principal_values": [480.7, 484.7, 574.2]}, {"atom": "O222", "isotope": "O-17", "isotropic": -103.2, "principal_values": [-118.6, -97.8, -93.0]}, {"atom": "O211", "isotope": "O-17", "isotropic": -49.5, "principal_values": [-57.4, -45.6, -45.3]}, {"atom": "O99", "isotope": "O-17", "isotropic": -19.0, "principal_values": [-51.7, -5.5, 0.1]}], "localised_orbitals": [{"eV": 0.52, "spin": "up", "filling": 1.0, "share_on_the_near_atoms": 0.92, "largest_shares": {"B246": 0.52, "O99": 0.11}}, {"eV": 3.75, "spin": "down", "filling": 0.0, "share_on_the_near_atoms": 0.52, "largest_shares": {"B246": 0.24, "In39": 0.06, "Zn43": 0.04, "O99": 0.04}}], "included_correction_for_periodic_images_eV": 0.33, "near_atoms_angstrom": {"B246": [-0.07, -0.38, 0.59], "O99": [-0.34, -0.27, -0.7], "O222": [1.2, -0.53, 1.05], "Si154": [-1.53, 0.77, -1.18], "Si152": [2.46, -0.54, -0.09], "O71": [-1.24, 2.24, -0.58], "O217": [2.34, 0.81, -0.95], "O138": [-2.93, 0.39, -0.39], "Zn43": [-2.78, -0.85, 1.14], "Zn42": [-0.53, 2.9, 1.18], "O211": [-1.89, -2.46, 0.83], "O118": [2.48, -2.05, -0.69], "O93": [-1.73, 0.55, -2.74], "O95": [0.06, 1.78, 2.78], "Si160": [2.15, 2.19, -1.84], "O126": [1.11, 1.8, -2.99], "In29": [1.15, -1.94, 2.94], "O90": [3.74, -0.33, 0.87], "Zn59": [1.79, 1.38, 3.58], "O119": [2.18, -0.42, 4.16], "Si155": [5.25, -0.05, 0.3], "O117": [3.54, 2.36, 3.29], "O180": [3.46, 4.34, 0.58], "O228": [-5.34, 1.46, 0.76], "Zn55": [-0.29, 2.95, 4.76], "In39": [4.56, 2.98, 1.67], "O181": [1.59, 2.68, 5.2], "Zn57": [2.76, 4.05, 4.53], "O92": [-5.06, 4.47, 1.65], "Ga2": [2.29, 1.96, 6.89], "O189": [-0.61, 3.96, 6.66], "O140": [1.77, -5.03, 6.37], "Ga17": [0.93, 4.66, 7.33], "O108": [2.1, 3.42, 7.94], "O114": [0.72, -5.33, 8.89]}}, "change of HSE06's formation energy in a cell of twice the area, eV": 0.17, "higher_forms_without_the_electronic_search": {"r²SCAN": [{"eV_higher": 1.31, "net_spin_moment_mu_B": 1, "new_bonds_angstrom": {"In39–O222": 2.29, "Zn55–O189": 2.16, "Zn59–O181": 2.15, "O90–B246": 1.33, "Si152–B246": 2.24, "O222–B246": 1.29}, "broken_bonds_angstrom": {"Ga17–O181": 2.96, "In29–O222": 4.16, "In39–O90": 3.44, "Zn59–O90": 3.75, "Si152–O222": 3.14}}]}}, {"charge": "+1", "formation_energy_eV": {"HSE06": -2.87, "HISS": -3.43, "r²SCAN": -1.9}, "in_HSE06": {"net_spin_moment_mu_B": 0, "atoms": [{"atom": "B246", "bonds_angstrom": {"O222": 1.357, "O99": 1.361, "O71": 1.404}, "bond_angles_degrees": [107.2, 126.0, 126.8], "iao_charge": 0.64}, {"atom": "Ga17", "bonds_angstrom": {"O108": 1.816, "O189": 1.818, "O140": 1.825, "O114": 1.882}, "bond_angles_degrees": [94.8, 97.9, 112.5, 115.2, 115.6, 116.9], "iao_charge": 1.07, "iao_charge_in_the_clean_stack": 1.08}, {"atom": "O181", "bonds_angstrom": {"Ga2": 1.919, "Zn55": 1.94, "Zn57": 1.971, "Zn59": 2.15}, "bond_angles_degrees": [89.3, 90.0, 111.3, 111.7, 115.2, 128.3], "iao_charge": -1.17, "iao_charge_in_the_clean_stack": -1.08}, {"atom": "In21", "bonds_angstrom": {"O75": 2.032, "O228": 2.058, "O199": 2.088, "O92": 2.165, "O138": 2.207}, "iao_charge": 1.28, "iao_charge_in_the_clean_stack": 1.28}, {"atom": "O71", "bonds_angstrom": {"B246": 1.404, "Si154": 1.735, "Zn42": 2.134}, "bond_angles_degrees": [83.1, 125.1, 137.2], "iao_charge": -0.77, "iao_charge_in_the_clean_stack": -1.02}, {"atom": "In29", "bonds_angstrom": {"O213": 2.019, "O218": 2.072, "O119": 2.195, "O122": 2.253, "O115": 2.295}, "iao_charge": 1.3, "iao_charge_in_the_clean_stack": 1.27}, {"atom": "O222", "bonds_angstrom": {"B246": 1.357, "Si152": 1.67}, "bond_angles_degrees": [109.7], "iao_charge": -0.67, "iao_charge_in_the_clean_stack": -0.99}, {"atom": "In39", "bonds_angstrom": {"O117": 2.169, "O180": 2.264, "O228": 2.319}, "bond_angles_degrees": [97.1, 105.4, 107.4], "iao_charge": 0.45, "iao_charge_in_the_clean_stack": 1.26}], "new_bonds_angstrom": {"In21–O92": 2.16, "Zn55–O189": 2.17, "Zn59–O181": 2.15, "O71–B246": 1.4, "O90–Si152": 1.61, "O99–B246": 1.36, "O222–B246": 1.36}, "broken_bonds_angstrom": {"Ga17–O181": 2.85, "In21–O71": 3.75, "In29–O222": 2.64, "In39–O90": 2.96, "In39–O92": 3.38, "Zn59–O90": 3.89, "Zn59–O222": 3.49, "O99–Si152": 3.24}, "largest_move_of_a_host_atom_angstrom": {"within 5 Å": 1.41, "beyond": 0.76}, "included_correction_for_periodic_images_eV": 0.11, "near_atoms_angstrom": {"B246": [0.0, 0.0, 0.0], "O222": [1.07, -0.4, 0.73], "O99": [-0.8, -0.8, -0.76], "O71": [-0.47, 1.32, -0.16], "Si154": [-1.7, 0.54, -1.1], "Si152": [2.4, -0.59, -0.26], "O217": [2.34, 0.72, -1.2], "O138": [-3.04, 0.67, -0.25], "Zn42": [-0.36, 2.84, 1.33], "O118": [2.38, -2.09, -0.86], "O93": [-1.8, 0.78, -2.66], "Zn43": [-2.97, -0.76, 1.25], "O211": [-2.09, -2.37, 1.12], "O95": [0.03, 1.79, 2.96], "Si160": [2.14, 2.21, -1.91], "In29": [1.12, -1.9, 2.9], "O126": [1.06, 1.9, -3.05], "O213": [1.58, -3.19, 1.41], "O218": [-0.52, -1.01, 3.8], "O75": [-2.24, 3.12, 1.47], "In39": [3.35, 2.34, 1.32], "Zn59": [1.87, 1.44, 3.59], "O119": [2.13, -0.4, 4.14], "In21": [-3.95, 2.51, 0.54], "O115": [-0.04, -3.7, 3.74], "O117": [3.6, 2.51, 3.47], "O228": [5.39, 1.34, 0.87], "Zn55": [-0.26, 2.96, 4.8], "O180": [3.44, 4.46, 0.53], "O122": [2.69, -3.0, 4.08], "O199": [-4.55, 3.7, -1.07], "O181": [1.61, 2.74, 5.28], "O92": [-4.85, 4.21, 1.54], "Zn57": [2.84, 4.05, 4.47], "Ga2": [2.34, 1.97, 6.88], "O189": [-0.57, 3.99, 6.68], "O140": [1.76, -4.99, 6.37], "Ga17": [1.0, 4.65, 7.32], "O108": [2.15, 3.41, 7.97], "O114": [0.77, -5.34, 8.89]}}, "higher_forms_without_the_electronic_search": {"r²SCAN": [{"eV_higher": 0.55, "net_spin_moment_mu_B": 0, "new_bonds_angstrom": {"Ga15–B246": 2.15, "Zn59–O181": 2.08, "O90–Si152": 1.63, "O99–B246": 1.35, "O222–B246": 1.4}, "broken_bonds_angstrom": {"Ga15–O227": 2.9, "Ga17–O181": 2.97, "In39–O90": 3.56, "Zn59–O90": 3.81, "Zn59–O222": 3.23, "O99–Si152": 2.83}}, {"eV_higher": 0.67, "net_spin_moment_mu_B": 0, "new_bonds_angstrom": {"Zn43–B246": 2.02, "Zn55–O189": 2.18, "Zn59–O181": 2.11, "O90–Si152": 1.62, "O99–B246": 1.36, "O222–B246": 1.4}, "broken_bonds_angstrom": {"Ga17–O181": 2.97, "In39–O90": 3.41, "Zn43–O87": 2.96, "Zn44–O89": 3.06, "Zn59–O90": 3.71, "Zn59–O222": 3.23, "O99–Si152": 2.72}}]}}], "charges_tried_and_not_held": {"r²SCAN": {"0": "an electron lay in the stack's own empty states, wholly or in part"}}, "agreement_of_the_functionals": {"formation_energies_of_one_sign": "3 of 3"}, "run_times": ["r²SCAN relaxation in our DFT code (245 atoms): 102 s on 16 vCPUs (AMD EPYC).", "search of the defect's forms with the learned potential PET-MAD, 2 runs (246 atoms): 427 to 559 s each on 16 vCPUs (AMD EPYC).", "r²SCAN single point with a search for lower states in our DFT code (245 atoms): 126 s on 16 vCPUs (AMD EPYC).", "r²SCAN rough single points on the proposed forms in our DFT code, 4 runs (246 atoms): 151 to 183 s each on 16 vCPUs (AMD EPYC 9755).", "r²SCAN relaxation in our DFT code, 24 runs (245 to 246 atoms): 13 to 24 s each on one H100.", "relaxations with a learned potential, and not DFT, 6 runs (246 atoms): 9 to 15 s each on one shared H100.", "r²SCAN single point with a search for lower states in our DFT code, 6 runs (246 atoms): 12 to 16 s each on one H100.", "HSE06 relaxation in our DFT code (245 atoms): 22 s on one H200.", "HSE06 single point with a search for lower states in our DFT code (245 atoms): 39 s on one H200.", "HSE06 relaxation in our DFT code, 8 runs (246 to 491 atoms): 18 to 83 s each on one H100.", "HSE06 single point with a search for lower states in our DFT code, 4 runs (246 atoms): 37 to 246 s each on one H100.", "HISS single point with a search for lower states in our DFT code, 3 runs (246 atoms): 51 to 54 s each on one H100.", "HISS single point with a search for lower states in our DFT code (245 atoms): 61 s on one H200.", "TASK single point with a search for lower states in our DFT code, 3 runs (246 atoms): 13 to 15 s each on one H100.", "TASK single point with a search for lower states in our DFT code (245 atoms): 119 s on 16 vCPUs (AMD EPYC)."]}